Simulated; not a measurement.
{"formula": "NaGeSbO5", "space_group": "Pna2_1", "property": "electric field gradients and quadrupole couplings", "method": {"name": "r²SCAN", "program": "dft", "known_error": "In our tests on 74 crystals, 83 quadrupole couplings of various elements lay typically 10% from the measured ones, and within 25% four times in five, though small ones can be far off."}, "notes": ["The gradients are for atoms at rest. Vzz is the tensor's principal value of largest size. A coupling is the size of eQVzz/h, for the isotope's tabulated quadrupole moment Q (Stone, IAEA, INDC(NDS)-0833, 2021). A site's number counts its element's sites in the structure's order.", "Spin–orbit coupling is left out, which can move the gradients at and beside Sb. In our tests it moved some heavy elements' by next to nothing, and Bi's in Bi₂Se₃ by over half.", "The remaining notes are on the crystal's structure and ground state.", "A real form can lie above another if it is made at high pressure or temperature. DFT can also misrank two forms, as r²SCAN puts rutile above anatase, and hcp Co above bcc.", "The gap in r²SCAN is typically 20 to 30% too narrow, by our tests."], "caution": "Some of these results are doubtful; see the notes after them.", "structure": {"cell": {"a": 13.027, "b": 6.419, "c": 10.76}, "sites": [["Na", "4a", 0.0992, 0.2259, 0], ["Na", "4a", 0.1605, 0.8006, 0.323], ["Ge", "4a", 0.0189, 0.3141, 0.3329], ["Ge", "4a", 0.188, 0.0403, 0.5994], ["Sb", "4a", 0.1147, 0.534, 0.5881], ["Sb", "4a", 0.2259, 0.7793, 0.8621], ["O", "4a", 0.0141, 0.4054, 0.179], ["O", "4a", 0.0287, 0.5306, 0.4321], ["O", "4a", 0.0797, 0.8619, 0.8715], ["O", "4a", 0.0968, 0.2366, 0.6162], ["O", "4a", 0.1168, 0.8313, 0.544], ["O", "4a", 0.1316, 0.1682, 0.345], ["O", "4a", 0.1952, 0.5577, 0.741], ["O", "4a", 0.2095, 0.5691, 0.9945], ["O", "4a", 0.242, 0.4969, 0.4875], ["O", "4a", 0.247, 0.5018, 0.2399]], "relaxed_in": "r²SCAN", "starting_structure": "a measured one from the Crystallography Open Database"}, "values": {"sites": {"Na1": {"Vzz_1e21_V_per_m2": -1.21, "asymmetry": 0.36, "isotope": "23Na", "quadrupole_coupling_size_MHz": 3.05, "highest_NQR_line_MHz": 1.56}, "Na2": {"Vzz_1e21_V_per_m2": 1.42, "asymmetry": 0.88, "isotope": "23Na", "quadrupole_coupling_size_MHz": 3.58, "highest_NQR_line_MHz": 2.01}, "Ge1": {"Vzz_1e21_V_per_m2": -1.64, "asymmetry": 0.98, "isotope": "73Ge", "quadrupole_coupling_size_MHz": 7.78, "highest_NQR_line_MHz": 1.19}, "Ge2": {"Vzz_1e21_V_per_m2": 2.17, "asymmetry": 0.81, "isotope": "73Ge", "quadrupole_coupling_size_MHz": 10.3, "highest_NQR_line_MHz": 1.62}, "Sb1": {"Vzz_1e21_V_per_m2": 3.89, "asymmetry": 0.81, "Vzz_axis": "at 78° to its shortest bond (to O)", "isotope": "121Sb", "quadrupole_coupling_size_MHz": 51.0, "highest_NQR_line_MHz": 13.9}, "Sb2": {"Vzz_1e21_V_per_m2": -2.68, "asymmetry": 0.98, "isotope": "121Sb", "quadrupole_coupling_size_MHz": 35.2, "highest_NQR_line_MHz": 9.34}, "O1": {"Vzz_1e21_V_per_m2": 11.2, "asymmetry": 0.68, "isotope": "17O", "quadrupole_coupling_size_MHz": 6.91, "highest_NQR_line_MHz": 1.93}, "O2": {"Vzz_1e21_V_per_m2": 10.5, "asymmetry": 0.71, "isotope": "17O", "quadrupole_coupling_size_MHz": 6.49, "highest_NQR_line_MHz": 1.8}, "O3": {"Vzz_1e21_V_per_m2": 10.7, "asymmetry": 0.86, "isotope": "17O", "quadrupole_coupling_size_MHz": 6.6, "highest_NQR_line_MHz": 1.79}, "O4": {"Vzz_1e21_V_per_m2": 11.6, "asymmetry": 0.74, "isotope": "17O", "quadrupole_coupling_size_MHz": 7.17, "highest_NQR_line_MHz": 1.98}, "O5": {"Vzz_1e21_V_per_m2": 10.8, "asymmetry": 0.66, "isotope": "17O", "quadrupole_coupling_size_MHz": 6.69, "highest_NQR_line_MHz": 1.87}, "O6": {"Vzz_1e21_V_per_m2": 10.5, "asymmetry": 0.78, "isotope": "17O", "quadrupole_coupling_size_MHz": 6.48, "highest_NQR_line_MHz": 1.78}, "O7": {"Vzz_1e21_V_per_m2": 11.6, "asymmetry": 0.56, "isotope": "17O", "quadrupole_coupling_size_MHz": 7.15, "highest_NQR_line_MHz": 2.04}, "O8": {"Vzz_1e21_V_per_m2": -10.0, "asymmetry": 0.97, "isotope": "17O", "quadrupole_coupling_size_MHz": 6.2, "highest_NQR_line_MHz": 1.65}, "O9": {"Vzz_1e21_V_per_m2": 11.0, "asymmetry": 0.77, "isotope": "17O", "quadrupole_coupling_size_MHz": 6.83, "highest_NQR_line_MHz": 1.87}, "O10": {"Vzz_1e21_V_per_m2": 10.7, "asymmetry": 0.84, "isotope": "17O", "quadrupole_coupling_size_MHz": 6.6, "highest_NQR_line_MHz": 1.79}}}, "ground_state": {"method": "r²SCAN", "program": "dft", "energy_above_hull_meV_per_atom": 37, "magnetic_order": "none"}, "notes_on_the_results": {"notes": ["By Löwdin's projections, Sb1's p orbital along the axis of Vzz holds 0.57 electrons, and the two across it 0.59 each on average; Sb2's p orbital along the axis of Vzz holds 0.59 electrons, and the two across it 0.58 each on average. These counts move charge from anions to cations, so they compare only between sites with like neighbours, and to about 0.03 electron. In our tests an imbalance of under 0.2 electron followed the gradient poorly.", "Where the asymmetry is near 1, Vzz's sign and axis say little.", "The remaining notes are on the crystal's structure and ground state.", "The crystal lies 37 meV per atom above another structure of this formula, a measured one (COD 1534480) in space group C2/c."]}, "run_times": {"this_property": ["r²SCAN single point with electric field gradients (64 atoms, 54 k-points): 67 s on 16 vCPUs (Intel Xeon).", "r²SCAN single point (64 atoms, 54 k-points): 2.2 min on 16 vCPUs (Intel Xeon).", "Together these used 53 vCPU-minutes."]}}